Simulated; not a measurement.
{"formula": "Sr4Au7Sn9", "space_group": "P-4m2", "property": "electric field gradients and quadrupole couplings", "method": {"name": "r²SCAN", "program": "dft", "known_error": "These runs use's own PAW data, which differ from the ground state's."}, "notes": ["The gradients are for atoms at rest. Vzz is the tensor's principal value of largest size. A coupling is the size of eQVzz/h, for the isotope's tabulated quadrupole moment Q (Stone, IAEA, INDC(NDS)-0833, 2021). A site's number counts its element's sites in the structure's order.", "Spin–orbit coupling is left out, which can move the gradients at and beside Au and Sn. In our tests it moved some heavy elements' by next to nothing, and Bi's in Bi₂Se₃ by over half.", "The remaining notes are on the crystal's structure and ground state.", "r²SCAN puts grey tin, the reference for Sn, about 0.1 eV per atom too far below white tin, the metal (against the real difference in Mehl et al., arXiv:2010.07168). So a metal's formation energy can be about 0.1 eV too high for each Sn atom, as our fit to measured intermetallics also finds, with a wide scatter. That changes its energy above the hull only where elemental Sn is a competing phase."], "caution": "Some of these results are doubtful; see the notes after them.", "structure": {"cell": {"a": 4.733, "c": 22.983}, "sites": [["Sr", "2g", 0, 0.5, 0.1168], ["Sr", "2g", 0, 0.5, 0.6302], ["Au", "1a", 0, 0, 0], ["Au", "1b", 0.5, 0.5, 0], ["Au", "1c", 0.5, 0.5, 0.5], ["Au", "2g", 0, 0.5, 0.3121], ["Au", "2g", 0, 0.5, 0.8211], ["Sn", "1d", 0, 0, 0.5], ["Sn", "2e", 0, 0, 0.2444], ["Sn", "2f", 0.5, 0.5, 0.2448], ["Sn", "2g", 0, 0.5, 0.4278], ["Sn", "2g", 0, 0.5, 0.9379]], "relaxed_in": "r²SCAN", "starting_structure": "a calculated one from the Materials Project"}, "values": {"sites": {"Sr1": {"Vzz_1e21_V_per_m2": 1.38, "asymmetry": 0.02, "isotope": "87Sr", "quadrupole_coupling_size_MHz": 10.2, "highest_NQR_line_MHz": 1.7}, "Sr2": {"Vzz_1e21_V_per_m2": 2.21, "asymmetry": 0.52, "isotope": "87Sr", "quadrupole_coupling_size_MHz": 16.3, "highest_NQR_line_MHz": 2.65}, "Au1": {"Vzz_1e21_V_per_m2": -7.27, "asymmetry": 0.0, "Vzz_axis": "along c", "isotope": "197Au", "quadrupole_coupling_size_MHz": 96.1, "highest_NQR_line_MHz": 48.1}, "Au2": {"Vzz_1e21_V_per_m2": -7.11, "asymmetry": 0.0, "Vzz_axis": "along c", "isotope": "197Au", "quadrupole_coupling_size_MHz": 94.0, "highest_NQR_line_MHz": 47.0}, "Au3": {"Vzz_1e21_V_per_m2": -12.4, "asymmetry": 0.0, "Vzz_axis": "along c", "isotope": "197Au", "quadrupole_coupling_size_MHz": 164, "highest_NQR_line_MHz": 81.8}, "Au4": {"Vzz_1e21_V_per_m2": -6.32, "asymmetry": 0.2, "Vzz_axis": "along c (towards a neighbouring Sn)", "isotope": "197Au", "quadrupole_coupling_size_MHz": 83.6, "highest_NQR_line_MHz": 42.1}, "Au5": {"Vzz_1e21_V_per_m2": -3.89, "asymmetry": 0.1, "Vzz_axis": "along c (towards a neighbouring Sn)", "isotope": "197Au", "quadrupole_coupling_size_MHz": 51.4, "highest_NQR_line_MHz": 25.7}, "Sn1": {"Vzz_1e21_V_per_m2": -15.4, "asymmetry": 0.0}, "Sn2": {"Vzz_1e21_V_per_m2": -12.8, "asymmetry": 0.2}, "Sn3": {"Vzz_1e21_V_per_m2": -13.5, "asymmetry": 0.27}, "Sn4": {"Vzz_1e21_V_per_m2": 8.43, "asymmetry": 0.61}, "Sn5": {"Vzz_1e21_V_per_m2": 0.67, "asymmetry": 0.68}}}, "ground_state": {"method": "r²SCAN", "program": "dft", "energy_above_hull_meV_per_atom": 18, "magnetic_order": "none"}, "notes_on_the_results": {"notes": ["At Au1, a coarser mesh of k-points changes the gradient by 9%.", "At Au2, a coarser mesh of k-points changes the gradient by 8%.", "By Löwdin's projections in the DFT code, Au1's d orbitals hold 9.66 electrons, and dxy + dx²−y² − (dxz + dyz)/2 − dz² is +0.01, with z along the axis of Vzz; Au2's d orbitals hold 9.66 electrons, and dxy + dx²−y² − (dxz + dyz)/2 − dz² is +0.01, with z along the axis of Vzz; Au3's d orbitals hold 9.68 electrons, and dxy + dx²−y² − (dxz + dyz)/2 − dz² is +0.01, with z along the axis of Vzz. These counts move charge from anions to cations, so they compare only between sites with like neighbours, and to about 0.03 electron. A positive imbalance makes Vzz more positive, but uneven p orbitals, which aren't counted, often outweigh it.", "The gradient at Au1, Au2, Au3, Au4 and Au5 is less sure than the known error says. Those of linear gold(I) were 11 to 38% too small, and those of square-planar gold(III) up to 1.9 mm/s off, most of all where the measured one is near zero.", "At Sr1, Sr2, Sn1, Sn2, Sn3, Sn4 and Sn5, a coarser mesh of k-points may change the gradient by up to a quarter, or by 0.04 × 10²¹ V/m² where it is small."]}, "run_times": {"this_property": ["r²SCAN single point with electric field gradients (20 atoms, 392 k-points): 3.0 min on 4 vCPUs (Intel Xeon).", "r²SCAN single point with electric field gradients on a coarser k-mesh as a check (20 atoms, 256 k-points): 5.0 min on 4 vCPUs (Intel Xeon).", "r²SCAN single point (20 atoms, 256 k-points): 38 s on 16 vCPUs (AMD EPYC).", "Together these used 42 vCPU-minutes."]}}